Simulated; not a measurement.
{"formula": "MnIn2AlS6", "space_group": "C2/c", "property": "phonon spectrum", "method": {"name": "harmonic phonons by finite displacements in r²SCAN", "program": "The DFT code for the forces and phonopy 4.13 for the interpolation, with our own scripts for the force constants and sums", "known_error": "In our tests of r²SCAN on magnetic insulators, mostly with a U, the highest optical frequency at Γ, without any longitudinal shift, was typically 1% from the measured one and at worst 35% (17 crystals), and the entropy, which lacks the spins' part, up to 22% too low (4)."}, "notes": ["The force constants are from frozen waves at 8 distinct wavevectors, on a superlattice that is at least 13 Å across.", "Its magnetic state has less symmetry than its space group, as has any distortion that comes with it, which can split modes, and where it makes two kinds of one named point, the softer is listed.", "The LO–TO splitting is from Born charges and ε∞ found by perturbation theory with PBEsol+U, on the crystal as relaxed in PBEsol+U, with a U of 3.9 eV on Mn, so the longitudinal modes and the highest frequency are less sure than the rest.", "The optical frequencies at Γ are without the shift of the longitudinal modes.", "The sums over the modes are given whether or not the crystal survives to each temperature, and leave out anharmonicity, thermal expansion and the spins' part.", "An instability between the calculated wavevectors could be missed, as could a weak one to a uniform strain.", "The Debye temperature is that of a Debye spectrum with the same mean frequency, and can lie far from the usual one, which rests on the sound waves.", "The dispersion's lines are in the reciprocal axes of the conventional cell, and run from Γ up to the wave that doubles the primitive cell. A point with * is interpolated, which is least sure for the lowest branches, and can make a real mode imaginary. At ζ = 0 the longitudinal modes have their shift for that direction. The moments make some equivalent directions unlike. Each line is only one of those, and its indices don't say which.", "Wavevectors q are in the reciprocal axes of the conventional cell.", "The remaining notes are on the crystal's structure and ground state.", "r²SCAN can choose the wrong magnetic order, or give one to a crystal that really has none."], "caution": "The crystal's structure or ground state is in some doubt; see the notes after the results.", "structure": {"cell": {"a": 11.94, "b": 10.813, "c": 6.6, "beta": 95.35}, "sites": [["Mn", "4e", 0, 0.0855, 0.25], ["In", "8f", 0.1824, 0.4018, 0.2855], ["Al", "4e", 0, 0.7521, 0.25], ["S", "8f", 0.108, 0.0823, 0.6238], ["S", "8f", 0.1115, 0.2256, 0.0811], ["S", "8f", 0.1297, 0.3946, 0.6373]], "relaxed_in": "r²SCAN", "starting_structure": "a calculated one from the Alexandria database"}, "values": {"has_imaginary_modes": false, "highest_frequency_cm-1": 402, "optical_frequencies_at_gamma_cm-1": [50, 54, 63, 69, 73, 82, 83, 86, 90, 92, 96, 104, 109, 111, 122, 122, 134, 146, 151, 156, 170, 174, 177, 197, 199, 204, 209, 225, 225, 232, 240, 255, 258, 267, 269, 281, 284, 289, 305, 305, 314, 321, 328, 332, 334, 336, 340, 342, 351, 356, 358, 359, 360, 363, 367, 373, 381], "highest_longitudinal_frequency_at_gamma_cm-1": 388, "frequencies_at_zone_boundary_cm-1": {"q = (1, 0, 0)": [40, 44, 53, 57, 60, 65, 66, 75, 80, 85, 89, 89, 91, 100, 105, 116, 124, 127, 131, 132, 146, 150, 150, 166, 171, 181, 194, 199, 203, 215, 216, 217, 225, 226, 255, 257, 268, 269, 274, 278, 279, 295, 310, 318, 320, 330, 335, 336, 336, 337, 337, 351, 357, 359, 368, 373, 375, 378, 401, 402], "q = (1/2, 1/2, 0)": [44, 45, 59, 62, 62, 63, 70, 75, 78, 84, 87, 93, 95, 98, 100, 116, 120, 125, 126, 127, 132, 147, 150, 164, 173, 176, 192, 203, 204, 212, 225, 228, 233, 243, 247, 256, 265, 272, 279, 282, 289, 296, 310, 311, 324, 325, 335, 337, 337, 341, 347, 349, 352, 364, 368, 368, 373, 374, 380, 399], "q = (0, 0, 1/2)": [50, 51, 58, 58, 66, 67, 69, 69, 81, 81, 87, 88, 97, 97, 109, 109, 112, 117, 118, 119, 133, 134, 164, 164, 180, 180, 199, 200, 212, 214, 222, 223, 238, 240, 259, 260, 273, 274, 288, 288, 295, 297, 310, 312, 324, 324, 335, 336, 342, 343, 345, 347, 356, 357, 364, 366, 370, 371, 372, 374], "q = (1, 0, 1/2)": [50, 51, 62, 62, 63, 64, 71, 71, 84, 87, 89, 90, 104, 104, 107, 107, 116, 117, 120, 122, 141, 141, 162, 162, 177, 177, 196, 196, 214, 215, 223, 224, 231, 232, 254, 255, 266, 267, 280, 281, 284, 284, 314, 315, 321, 323, 333, 333, 339, 340, 348, 348, 359, 361, 366, 366, 385, 386, 387, 389], "q = (1/2, 1/2, 1/2)": [54, 55, 58, 60, 66, 71, 74, 75, 80, 84, 87, 87, 94, 96, 109, 110, 113, 117, 120, 129, 140, 144, 158, 161, 177, 182, 190, 191, 212, 216, 219, 225, 232, 238, 261, 261, 274, 275, 280, 284, 287, 289, 306, 311, 324, 333, 335, 336, 341, 342, 345, 350, 358, 361, 363, 365, 368, 369, 384, 391]}, "dispersion_cm-1": {"(ζ, 0, 0)": {"ζ = 0": [0, 0, 0, 50, 63, 63, 73, 73, 82, 83, 86, 90, 92, 96, 104, 109, 111, 122, 123, 134, 146, 151, 156, 170, 174, 177, 197, 199, 205, 209, 225, 225, 232, 245, 255, 258, 268, 269, 281, 284, 289, 305, 305, 314, 321, 329, 332, 335, 337, 340, 342, 351, 356, 359, 359, 361, 367, 373, 378, 382], "ζ = 1/2*": [25, 32, 56, 59, 63, 66, 68, 74, 80, 81, 84, 88, 91, 94, 103, 111, 114, 127, 130, 132, 145, 149, 154, 169, 174, 178, 193, 200, 206, 213, 216, 222, 230, 238, 255, 257, 269, 269, 278, 280, 283, 297, 310, 318, 321, 321, 334, 335, 337, 337, 343, 348, 356, 362, 364, 371, 373, 380, 383, 393], "ζ = 1": [40, 44, 53, 57, 60, 65, 66, 75, 80, 85, 89, 89, 91, 100, 105, 116, 124, 127, 131, 132, 146, 150, 150, 166, 171, 181, 194, 199, 203, 215, 216, 217, 225, 226, 255, 257, 268, 269, 274, 278, 279, 295, 310, 318, 320, 330, 335, 336, 336, 337, 337, 351, 357, 359, 368, 373, 375, 378, 401, 402]}, "(0, ζ, 0)": {"ζ = 0": [0, 0, 0, 50, 54, 63, 69, 74, 82, 83, 86, 90, 92, 96, 104, 109, 111, 122, 122, 134, 146, 151, 157, 170, 174, 177, 197, 199, 204, 209, 225, 225, 232, 240, 255, 258, 267, 271, 281, 284, 289, 305, 313, 314, 321, 328, 333, 335, 335, 342, 347, 351, 356, 358, 359, 363, 367, 373, 374, 388], "ζ = 1/2*": [32, 45, 53, 57, 60, 69, 71, 73, 75, 83, 84, 92, 97, 99, 103, 118, 119, 126, 127, 128, 138, 144, 149, 164, 170, 179, 194, 198, 206, 213, 226, 228, 230, 244, 247, 255, 265, 271, 279, 281, 288, 295, 312, 313, 323, 331, 334, 334, 335, 340, 347, 352, 353, 362, 364, 368, 371, 379, 386, 396], "ζ = 1": [40, 44, 53, 57, 60, 65, 66, 75, 80, 85, 89, 89, 91, 100, 105, 116, 124, 127, 131, 132, 146, 150, 150, 166, 171, 181, 194, 199, 203, 215, 216, 217, 225, 226, 255, 257, 268, 269, 274, 278, 279, 295, 310, 318, 320, 330, 335, 336, 336, 337, 337, 351, 357, 359, 368, 373, 375, 378, 401, 402]}, "(0, 0, ζ)": {"ζ = 0": [0, 0, 0, 50, 56, 63, 69, 73, 82, 83, 86, 90, 92, 96, 104, 110, 111, 122, 122, 134, 147, 151, 156, 170, 174, 177, 197, 199, 209, 212, 225, 225, 232, 240, 255, 258, 269, 275, 281, 284, 305, 305, 307, 314, 321, 329, 332, 335, 340, 342, 345, 351, 356, 359, 360, 362, 364, 367, 373, 381], "ζ = 1/4*": [31, 37, 52, 55, 58, 67, 69, 76, 81, 81, 85, 87, 92, 98, 103, 105, 112, 117, 120, 132, 135, 142, 161, 171, 180, 182, 193, 199, 210, 212, 222, 228, 234, 243, 246, 266, 273, 274, 283, 286, 300, 303, 306, 318, 319, 327, 332, 336, 341, 344, 346, 350, 355, 358, 363, 364, 366, 368, 373, 379], "ζ = 1/2": [50, 51, 58, 58, 66, 67, 69, 69, 81, 81, 87, 88, 97, 97, 109, 109, 112, 117, 118, 119, 133, 134, 164, 164, 180, 180, 199, 200, 212, 214, 222, 223, 238, 240, 259, 260, 273, 274, 288, 288, 295, 297, 310, 312, 324, 324, 335, 336, 342, 343, 345, 347, 356, 357, 364, 366, 370, 371, 372, 374]}}, "density_of_states": {"bin_width_cm-1": 25, "percent_of_modes": [0, 2, 11, 10, 8, 6, 4, 5, 6, 5, 5, 7, 5, 11, 10, 4, 0]}, "mean_frequency_cm-1": 215, "mean_frequency_by_element_cm-1": {"Mn": 183, "In": 123, "Al": 264, "S": 242}, "debye_temperature_of_the_mean_frequency_K": 412, "widest_gap_cm-1": 0, "zero_point_energy_meV_per_atom": 39.9, "vibrational_free_energy_meV_per_atom": {"50 K": 39, "100 K": 36, "200 K": 20, "298 K": -6, "600 K": -128, "1000 K": -348}, "vibrational_entropy_J_per_K_mol_atoms": {"50 K": 3.4, "100 K": 9.7, "200 K": 21.2, "298 K": 29.8, "600 K": 46.2, "1000 K": 58.7}, "isochoric_heat_capacity_J_per_K_mol_atoms": {"50 K": 6.1, "100 K": 12.8, "200 K": 20.0, "298 K": 22.4, "600 K": 24.3, "1000 K": 24.7}, "isochoric_specific_heat_at_298_K_J_per_g_K": 0.445, "mean_on_site_force_constant_N_per_m": {"Mn": 136, "In": 153, "Al": 125, "S": 132}, "rms_displacement_along_one_axis_at_298_K_Å": {"Mn": 0.099, "In": 0.103, "Al": 0.098, "S": 0.112}, "rms_displacement_along_one_axis_at_0_K_Å": {"Mn": 0.047, "In": 0.041, "Al": 0.054, "S": 0.055}, "rms_displacement_by_axis_at_298_K_Å": {"Mn": {"a": 0.106, "b": 0.085, "c": 0.103}, "In": {"a": 0.107, "b": 0.103, "c": 0.101}, "Al": {"a": 0.101, "b": 0.093, "c": 0.099}, "S": {"a": 0.127, "b": 0.108, "c": 0.098}}}, "ground_state": {"method": "r²SCAN", "program": "dft", "energy_above_hull_meV_per_atom": 84, "magnetic_order": "antiferromagnetic"}, "notes_on_the_results": {"notes": ["The zone's boundary is listed only where a wave doubles the cell. The softest mode there has 49% of its kinetic energy on In and 36% on S, and moves the atoms mostly along b.", "The spectrum has no gap wider than 6 cm⁻¹.", "The forces are those of its calculated antiferromagnetic order at 0 K.", "The remaining notes are on the crystal's structure and ground state.", "In its magnetic order, a distortion strains the crystal by up to 0.2%, which is averaged out in the structure that is given.", "Without a U, the gap in r²SCAN of a compound with moments on an open d shell can be several times too narrow."]}, "run_times": {"this_property": ["r²SCAN single point, 271 runs (spin-polarised): from 30 s (40 atoms, 64 k-points) to 4.9 min (80 atoms, 32 k-points) on 16 vCPUs, summing to 8.6 h.", "PBEsol+U single point, 4 runs (40 atoms, spin-polarised): from 8 s (12 k-points) to 51 s (64 k-points) on 16 vCPUs, summing to 85 s.", "PBEsol+U search for the lowest filling of the orbitals (40 atoms, 4 k-points, spin-polarised, light settings): 90 s on 4 vCPUs (Intel Xeon).", "PBEsol+U relaxation (40 atoms, 24 k-points, spin-polarised, 6 steps): 46 s on 16 vCPUs (Intel Xeon).", "PBEsol+U single point with band energies, 3 runs (40 atoms, 48 k-points, spin-polarised): from 24 s (bands at 15 k-points) to 2.8 min (bands at 125 k-points) on 16 vCPUs, summing to 4.3 min.", "PBEsol+U DFPT permittivity and Born charges with their ground state (40 atoms, 48 k-points, further k-points of its own for the field's response, spin-polarised): 17 min on 16 vCPUs (Intel Xeon).", "phonopy, phonon spectrum and thermal properties from given force constants (20 atoms): 6 s on 4 vCPUs (AMD EPYC).", "phonopy, phonon density of states from given force constants (20 atoms): 3 s on 4 vCPUs (AMD EPYC).", "phonopy, phonon dispersion from given force constants (20 atoms): 2 s on 4 vCPUs (AMD EPYC).", "Together these used 144 vCPU-hours."]}}